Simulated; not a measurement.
{"formula": "WNi6Pt2", "space_group": "P-1", "property": "relaxed structure and formation energy", "method": {"name": "r²SCAN", "program": "dft", "known_error": "On magnetic metals in our tests, it missed measured formation enthalpies by 0.08 eV per atom and volumes by 2% on average. Its competing phases and elements may have used any of our builds. Put on one zero, their energies agreed within 0.13 meV per atom in nine of ten, but about one magnetic run in fifty ended in another state."}, "notes": ["A learned potential took the relaxation's first steps, and DFT finished it. No distortion of lower symmetry was looked for, except any that an order of spins or orbitals brings, so the crystal may be unstable against one.", "The values with spin–orbit coupling rest on a further run, with no atom moved and the spins started along c. All the others leave it out.", "The hull is built from a list of measured and predicted phases of these elements, in the same method. Most of those were relaxed by a learned potential and then loosely by DFT, which in a few left the potential's cell as it was.", "In our tests the cohesive energies of 22 transition metals missed by 0.4 eV per atom on average, and a compound carries its elements' errors in proportion.", "The states at the Fermi level are averaged over about 0.1 eV.", "A label such as Ni1 counts that element's sites, in the structure's order.", "The formation energy is relative to bcc W, ferromagnetic fcc Ni and fcc Pt.", "Our list of phases has no other structure of this formula, so none was compared."], "caution": "Some of these results are doubtful; see the notes after them.", "structure": {"cell": {"a": 4.496, "b": 5.734, "c": 8.937, "alpha": 75.3, "beta": 80.29, "gamma": 82.85}, "sites": [["W", "2i", 0.0022, 0.4901, 0.2443], ["Ni", "2i", 0.1104, 0.2687, 0.5218], ["Ni", "2i", 0.1151, 0.2851, 0.0267], ["Ni", "2i", 0.2298, 0.0632, 0.3056], ["Ni", "2i", 0.3242, 0.8402, 0.5813], ["Ni", "2i", 0.3356, 0.8298, 0.0803], ["Ni", "2i", 0.4465, 0.6073, 0.8686], ["Pt", "2i", 0.2108, 0.0454, 0.8091], ["Pt", "2i", 0.4373, 0.6076, 0.3579]], "relaxed_in": "r²SCAN", "before_relaxation": {"source": "a calculated one from the Alexandria database", "space_group": "P-1", "cell": {"a": 4.534, "b": 5.814, "c": 9.012, "alpha": 75.21, "beta": 80.27, "gamma": 82.76}, "sites": [["W", "2i", 0.001, 0.4896, 0.2459], ["Ni", "2i", 0.1119, 0.2692, 0.5219], ["Ni", "2i", 0.1143, 0.2847, 0.0273], ["Ni", "2i", 0.2274, 0.0638, 0.3054], ["Ni", "2i", 0.3243, 0.8376, 0.5832], ["Ni", "2i", 0.3356, 0.8288, 0.0803], ["Ni", "2i", 0.4466, 0.6074, 0.8676], ["Pt", "2i", 0.2113, 0.0469, 0.8091], ["Pt", "2i", 0.4359, 0.61, 0.3586]]}}, "values": {"formation_energy_eV_per_atom": -0.069, "energy_above_hull_meV_per_atom": 58, "cohesive_energy_eV_per_atom": 5.32, "band_gap_eV": 0.0, "states_at_fermi_level_per_eV_per_atom": 1.05, "unenhanced_sommerfeld_coefficient_mJ_per_K2_per_mol_of_atoms": 2.49, "density_g_per_cm3": 14.05, "volume_Å3_per_atom": 12.16, "magnetic_order": "ferromagnetic", "kind_of_order_is_decided_in_this_method": false, "net_moment_μB_per_formula_unit": 2.16, "formation_energy_with_spin_orbit_eV_per_atom": -0.067, "band_gap_with_spin_orbit_eV": 0.0, "states_at_fermi_level_with_spin_orbit_per_eV_per_atom": 1.04, "dimensions_of_bonding": 3, "is_polar": false, "nearest_neighbours_Å": {"Ni–Ni": 2.45, "W–Ni": 2.47, "Ni–Pt": 2.54}, "neighbours": {"W": "9 Ni at 2.47 to 2.73 Å and 3 Pt (1 at 2.58, 1 at 2.64 and 1 at 2.67 Å) [cuboctahedron]", "Ni1": "6 Ni at 2.46 to 2.67 Å, 4 Pt at 2.57 to 2.70 Å and 2 W at 2.58 and 2.73 Å [cuboctahedron]", "Ni2 and Ni6": "2 W at 2.47 to 2.58 Å, 8 Ni at 2.45 to 2.69 Å and 2 Pt at 2.54 to 2.60 Å [cuboctahedron]", "Ni3 and Ni4": "8 Ni at 2.46 to 2.69 Å, 1 W at 2.49 to 2.57 Å and 3 Pt at 2.55 to 2.62 Å [cuboctahedron]", "Ni5": "7 Ni at 2.49 to 2.64 Å, 4 Pt (1 at 2.55, 2 at 2.57 and 1 at 2.65 Å) and 1 W at 2.59 Å [cuboctahedron]", "Pt1": "10 Ni at 2.54 to 2.65 Å, 1 W at 2.67 Å and 1 Pt at 2.68 Å [cuboctahedron]", "Pt2": "8 Ni at 2.57 to 2.70 Å, 2 W at 2.58 and 2.64 Å and 2 Pt at 2.65 and 2.68 Å [cuboctahedron]"}, "lowest_mixture_of_other_formulas": [{"formula": "Ni3Pt", "space_group": "Pm-3m", "share_of_atoms": 0.444, "formation_energy_eV_per_atom": -0.09, "structure_is_from": "the Materials Project"}, {"formula": "WNi2Pt", "space_group": "Pnma", "share_of_atoms": 0.444, "formation_energy_eV_per_atom": -0.197, "structure_is_by_analogy": true}, {"formula": "Ni", "share_of_atoms": 0.111}], "energy_above_that_mixture_meV_per_atom": 58}, "notes_on_the_results": {"notes": ["The magnetic order is undecided, since the lowest states are too close to rank with confidence. DFT often gives a metal weak moments that the real one lacks, so this one's may not be real."]}, "run_times": {"relaxation_and_ground_state": ["The learned potential PET-OMat, first guess at the structure, which DFT may not use (18 atoms): 10 s on 4 vCPUs (AMD EPYC).", "r²SCAN single point, 60 runs: from 21 s (18 atoms, 160 k-points, spin-polarised, light settings) to 4.5 min (36 atoms, 84 k-points, spin-polarised, light settings) on 16 vCPUs, summing to 94 min.", "r²SCAN relaxation, 2 runs (spin-polarised, 5 steps): 2.4 min (18 atoms, 192 k-points) and 5.5 min (36 atoms, 220 k-points) on 16 vCPUs (Intel Xeon).", "r²SCAN single point (36 atoms, 80 k-points, spin-polarised, light settings): 20 min on 32 vCPUs (Intel Xeon).", "r²SCAN single point with band energies, 2 runs (18 atoms, 440 k-points, bands at 257 k-points, spin-polarised): 3.1 to 3.6 min each on 16 vCPUs (Intel Xeon).", "r²SCAN single point with density of states (18 atoms, 105 k-points, 840-point k-mesh for the density of states, spin-polarised): 1.9 min on 16 vCPUs (Intel Xeon).", "r²SCAN+SOC single point with density of states (18 atoms, 105 k-points, 840-point k-mesh for the density of states): 6.5 min on 16 vCPUs (Intel Xeon).", "Together these used 42 vCPU-hours."]}}